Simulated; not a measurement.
{"formula": "Co5Pt", "space_group": "P-62m", "property": "magnetocrystalline anisotropy and orbital moments", "method": {"name": "r²SCAN with spin–orbit coupling, in the projected form, by second variation, summed by tetrahedra, without the spins' canting", "program": "dft", "known_error": "On 20 ferromagnetic metals in our tests, given their measured structures and orders, it had the measured easy direction for 16 and the anisotropy constant within a factor of two for 10, but another order can reverse its sign. r²SCAN has no unique form for spins that can tilt. On 60 random magnets with small cells, in the DFT code but with smearing, older PAW data and coarser k-meshes, the spin–orbit part in its multicollinear form, which we trust less, differed from the projected form's by a median of 21%, and had the other sign for 6."}, "notes": ["The anisotropy field is 2K/M, the magnetic hardness is √(K/μ₀M²), and the bound on the energy product is for a coercivity as large as that field.", "With so heavy an element, second variation can be a third off a self-consistent result.", "The anisotropy is for 0 K, and includes the dipolar energy. We haven't tested the orbital moments against measurements.", "An element's sites are numbered as they come in the structure.", "The remaining notes are on the crystal's structure and ground state.", "r²SCAN puts the magnetic metals Cr, Fe and Co too low in energy beside many of their compounds, so one that has been made can seem unstable, most of all where that element is among its competing phases.", "r²SCAN can give a metal moments that are too large, or that the real one lacks, and can choose the wrong order."], "structure": {"cell": {"a": 4.431, "c": 4.076}, "sites": [["Co", "2c", "1/3", "2/3", 0], ["Co", "3g", 0.3465, 0, 0.5], ["Pt", "1a", 0, 0, 0]], "relaxed_in": "r²SCAN", "starting_structure": "a calculated one from the Alexandria database"}, "values": {"anisotropy_constant_MJ_per_m3": 2.8, "anisotropy_energy_meV_per_magnetic_atom": 0.24, "easy_axis": "c", "direction_is_clear_of_the_k_point_error": true, "anisotropy_field_T": 4.4, "magnetic_hardness_parameter": 1.18, "bound_on_the_energy_product_kJ_per_m3": 506, "spin_magnetisation_T": 1.59, "orbital_moments_μB": {"spins along c": {"Co1": 0.079, "Co2": 0.093, "Pt": 0.097}, "spins along a": {"Co1": 0.08, "Co2": 0.083, "Pt": 0.092}}}, "ground_state": {"method": "r²SCAN", "program": "dft", "energy_above_hull_meV_per_atom": 46, "magnetic_order": "ferromagnetic"}, "notes_on_the_results": {"notes": ["Spin–orbit coupling is added to the collinear state by second variation. In r²SCAN the spin moments within atomic spheres are Co1 1.94, Co2 1.99, Pt 0.39 μB. The magnetic atoms are taken to be those of Co1 and Co2.", "The easy axis is c. Spins at right angles to it, along a, cost 0.242 meV per magnetic atom more, so K = 2.80 MJ/m³, to within about 0.23 from the k-points and how they are summed.", "In meV per magnetic atom, the energy along a less that along c is made of +0.232 from spin–orbit coupling in second variation with smearing, +0.007 from removing the smearing and +0.002 from the dipolar fields between the atoms (without a sample's shape). Half the change in each element's spin–orbit energy is Co +0.083, Pt +0.109. That splits what two elements cause together equally between them, and would add up to the first part if second order were exact.", "Orbital moments are means over a site's atoms, projected on orthogonalised (Löwdin) atomic orbitals, in second variation, and positive where parallel to the atom's spin.", "The dipolar part is summed over the spin density of the run without spin–orbit coupling. It leaves out each atom's field on itself, taking an atom to be all the points that lie nearest to it. With touching spheres as the atoms, it would be +0.003 meV per magnetic atom, in place of +0.002.", "In its projected form, r²SCAN sees the spin density only along the direction that is being tested, so a tilt of the spins away from that direction has no exchange field. Symmetry lets the spins cant when they lie along some of these directions. The projected form leaves out the energy of that canting, which can exceed the whole anisotropy, and reverse its sign.", "The finest k-mesh has 19,683 points. The directions' energies are summed on it by tetrahedra, which have no smearing but converge more slowly with the k-mesh. The density, the spin and orbital moments and the elements' shares have a Gaussian smearing of 0.1 eV. The PAW data and the cutoff, of 627 eV, are the defaults of the DFT code."]}, "run_times": {"this_property": ["r²SCAN single point (6 atoms, 9×9×9 k-mesh, spin-polarised): 26 s on 4 vCPUs (Intel Xeon).", "NumPy and SciPy, dipolar sum over the spin density: 5 s on 4 vCPUs (Intel Xeon).", "r²SCAN single point with force-theorem magnetic anisotropy, continued from the converged state, 2 runs (6 atoms, 9×9×9 k-mesh, spin-polarised): 3.5 min (18×18×18 k-mesh for the non-self-consistent bands) and 7.0 min (27×27×27 k-mesh for the non-self-consistent bands) on 4 vCPUs (Intel Xeon).", "Together these used 44 vCPU-minutes."]}}